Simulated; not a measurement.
{"formula": "YCoZn2", "space_group": "Cmcm", "property": "relaxed structure and formation energy", "method": {"name": "r²SCAN", "program": "dft", "known_error": "On magnetic metals in our tests, it missed measured formation enthalpies by 0.08 eV per atom and volumes by 2% on average. Its competing phases and elements may have used any of our builds. Put on one zero, their energies agreed within 0.13 meV per atom in nine of ten, but about one magnetic run in fifty ended in another state."}, "notes": ["A learned potential took the relaxation's first steps, and DFT finished it. No distortion of lower symmetry was looked for, except any that an order of spins or orbitals brings, so the crystal may be unstable against one.", "The hull is built from a list of measured and predicted phases of these elements, in the same method. Most of those were relaxed by a learned potential and then loosely by DFT, which in a few left the potential's cell as it was.", "In our tests the cohesive energies of 22 transition metals missed by 0.4 eV per atom on average, and a compound carries its elements' errors in proportion.", "The states at the Fermi level are averaged over about 0.1 eV.", "The formation energy is relative to hcp Y (ferromagnetic in r²SCAN, unlike the real metal; the moments lower that metal by about 40 meV per Y atom), ferromagnetic fcc Co (lower in r²SCAN than its usual form) and hcp Zn.", "Our list of phases has no other structure of this formula, so none was compared.", "r²SCAN puts the magnetic metals Cr, Fe and Co too low in energy beside many of their compounds, so one that has been made can seem unstable, most of all where that element is among its competing phases. In our tests, the formation energies of CoSb, Co₂P, Zr₂Co, HfCo₂, FeGe, FeSi and Cr₃Si lay about 0.1 to 0.2 eV per atom above measured ones, but those of Pt's alloys with Cr or Fe (CrPt₃, FePt, FePt₃ and Fe₃Pt) lay about as far below.", "r²SCAN can give a metal moments that are too large, or that the real one lacks, and can choose the wrong order."], "structure": {"cell": {"a": 3.803, "b": 9.677, "c": 7.44}, "sites": [["Y", "4c", 0, 0.0608, 0.25], ["Co", "4c", 0, 0.7805, 0.25], ["Zn", "8f", 0, 0.3447, 0.0517]], "relaxed_in": "r²SCAN", "before_relaxation": {"source": "a calculated one from the Alexandria database", "space_group": "Cmcm", "cell": {"a": 4.003, "b": 9.501, "c": 7.197}, "sites": [["Y", "4c", 0, 0.0652, 0.25], ["Co", "4c", 0, 0.7832, 0.25], ["Zn", "8f", 0, 0.3497, 0.0557]]}}, "values": {"formation_energy_eV_per_atom": -0.222, "energy_above_hull_meV_per_atom": 118, "cohesive_energy_eV_per_atom": 3.17, "band_gap_eV": 0.0, "states_at_fermi_level_per_eV_per_atom": 0.46, "unenhanced_sommerfeld_coefficient_mJ_per_K2_per_mol_of_atoms": 1.07, "density_g_per_cm3": 6.76, "volume_Å3_per_atom": 17.11, "magnetic_order": "antiferromagnetic", "kind_of_order_is_decided_in_this_method": true, "net_moment_μB_per_formula_unit": 0.0, "dimensions_of_bonding": 3, "is_polar": false, "nearest_neighbours_Å": {"Co–Zn": 2.49, "Y–Co": 2.71}, "neighbours": {"Y": "3 Co (1 at 2.71 and 2 at 2.85 Å) and 10 Zn (4 at 3.08, 2 at 3.12 and 4 at 3.19 Å)", "Co": "6 Zn (4 at 2.49 and 2 at 2.55 Å) and 3 Y (1 at 2.71 and 2 at 2.85 Å)", "Zn": "3 Co (2 at 2.49 and 1 at 2.55 Å), 4 Zn (2 at 2.75, 1 at 2.95 and 1 at 3.10 Å) and 5 Y (2 at 3.08, 1 at 3.12 and 2 at 3.19 Å)"}, "shortest_distances_of_other_pairs_Å": {"Y–Y": 3.8, "Co–Co": 3.8}, "lowest_mixture_of_other_formulas": [{"formula": "YZn2", "space_group": "Imma", "share_of_atoms": 0.75, "formation_energy_eV_per_atom": -0.453, "structure_is_by_analogy": true}, {"formula": "Co", "share_of_atoms": 0.25}], "energy_above_that_mixture_meV_per_atom": 118}, "run_times": {"relaxation_and_ground_state": ["The learned potential PET-OMat, first guess at the structure, which DFT may not use (8 atoms): 10 s on 4 vCPUs (AMD EPYC).", "r²SCAN single point, 6 runs (8 atoms): from 10 s (72 k-points, spin-polarised) to 26 s (320 k-points, spin-polarised, light settings) on 4 vCPUs (AMD EPYC), summing to 1.8 min.", "r²SCAN single point, 10 runs (spin-polarised): from 14 s (16 atoms, 160 k-points, light settings) to 34 s (32 atoms, 80 k-points, light settings) on 16 vCPUs (AMD EPYC), summing to 3.4 min.", "r²SCAN relaxation, 2 runs (spin-polarised): 18 s (8 atoms, 288 k-points, 6 steps) and 20 s (16 atoms, 144 k-points, 5 steps) on 16 vCPUs.", "r²SCAN single point with band energies (16 atoms, 320 k-points, bands at 177 k-points, spin-polarised): 43 s on 16 vCPUs (AMD EPYC).", "Together these used 83 vCPU-minutes."]}}